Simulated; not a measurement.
{"material": "amorphous In₉₁Sn₉ oxide", "nominal_atomic_percent": {"In": 35.76, "O": 60.71, "Sn": 3.54}, "how_its_cells_were_made": "The learned potential PET-MAD-S 1.6 cooled 6 melts of about 100 atoms (starting temperature 3300 to 3700 K) at 75 to 660 K/ps, with its pressure corrected to DFT's, to 45% of their starting temperature, and then to 300 K in a few ps. VASP, in r²SCAN+rVV10 without spin, then relaxed each glass's atoms and volume at 0 K. Springs kept the hot anions from pairing. So fast a quench leaves more disorder than a real glass has, and the composition may really crystallise or unmix.", "cells": 6, "density": {"method": "The volume that VASP's r²SCAN+rVV10 gave after the learned potential's quench.", "known_error": "It was 4% from the measured density (root mean square) in 45 oxide glasses and dense films.", "g_per_cm3": 6.89}, "thermal_conductivity": {"method": "Calculated by the harmonic theory of Allen and Feldman, in r²SCAN+rVV10 without spin, by our plane-wave PAW DFT code. That relaxed each cell's atoms again at its volume, to 0.003 eV/Å, and found its force constants by perturbation theory, at 500 eV and Γ. They were interpolated to 4×4×4 wavevectors, with the long-ranged forces of the Born charges. A mode's diffusivity sums its couplings to the others by the heat flux, and we gave that sum's delta function a Gaussian's standard deviation of 0.95 to 1 meV, which is four spacings of the lower half of the modes. The modes have Bose–Einstein statistics, and the structure is frozen at every temperature. Anharmonicity, the long free paths of sound waves, any electrons' heat and a film's interfaces are left out.", "known_error": "It usually reads low, and it failed its check on films. For about 55 bulk oxide glasses at room temperature, it gave a median 0.8 of the measured value, and 0.65 to 1.1 for eight in ten. About a quarter of those were measured as diffusivities, which we multiplied by our own heat capacities. For 19 oxide and nitride films the median was 0.8 too, but that range was 0.5 to 1.6, and it predicted the changes between one laboratory's films no better than assuming none. In–Zn and In–Ga–Zn oxides read 0.45 to 0.75, and no oxide of Hf or Zr could be checked. Other temperatures are nearly unchecked, and the cold values can be much lower still, as Si₃N₄'s was at 100 K.", "numerical_tests": "In tests on three to fourteen oxide cells each, other k-points, a higher cutoff or HSE06 moved the value at 300 K by under 2%. Twice the atoms moved Al₂O₃'s by 2%, and SiO₂'s by −1 ± 8%. VASP's force constants, with our own sum, agreed within 3% in two cells.", "at_300_k_w_per_m_k": 0.822, "its_standard_error_over_the_cells": 0.007, "by_cell_at_300_k_w_per_m_k": {"1": 0.815, "2": 0.823, "3": 0.829, "4": 0.848, "5": 0.794, "6": 0.819}, "thermal_diffusivity_at_300_k_mm2_per_s": 0.331, "by_temperature_w_per_m_k": {"100 K": 0.461, "150 K": 0.607, "200 K": 0.707, "250 K": 0.775, "300 K": 0.822, "400 K": 0.877, "500 K": 0.906, "600 K": 0.923}}, "minimum_thermal_conductivity": {"method": "Cahill and Pohl's formula, for comparison, with the speeds of sound from Voigt's averages of VASP's r²SCAN+rVV10 elastic constants. For those a learned potential proposed how the ions follow a strain.", "known_error": "For about 75 oxides and nitrides, the value at 300 K was a median 1.0 times the measured one, and 0.7 to 1.6 for eight in ten. Such cells' Young's moduli average about a fifth under the measured ones, so the speeds are probably a tenth low.", "longitudinal_and_transverse_speeds_km_per_s": [4.97, 2.49], "at_300_k_w_per_m_k": 0.89, "at_high_temperature_w_per_m_k": 0.99}, "thermodynamics": {"method": "Our harmonic sums over the same r²SCAN+rVV10 modes of our DFT code, at constant volume.", "known_error": "They weren't checked against measurements. They leave out anharmonicity, expansion, the glass transition and the configurational entropy.", "heat_capacity_j_per_g_k": {"100 K": 0.164, "150 K": 0.237, "200 K": 0.292, "250 K": 0.332, "300 K": 0.36, "400 K": 0.395, "500 K": 0.414, "600 K": 0.425}, "vibrational_entropy_at_300_k_j_per_k_and_mole_of_atoms": 22.3, "zero_point_energy_mev_per_atom": 60.5}, "vibrations": {"method": "Our sums over the same harmonic r²SCAN+rVV10 modes and Allen–Feldman diffusivities of our DFT code, with the cells pooled. A participation ratio is 1 where all atoms share a mode's energy equally.", "known_error": "They weren't checked against measurements. In four cells of various glasses, VASP's wavenumbers agreed within about 5 cm⁻¹ (root mean square). So small a cell describes the lowest band poorly, and overstates a localised mode's participation ratio.", "columns": ["per cent of the modes", "their mean diffusivity in mm²/s", "per cent of the conductivity at 300 K", "their mean participation ratio at Γ", "per cent of the infrared intensity at Γ, by the Born charges of every cell"], "by_wavenumber_per_cm": {"0 to 50": [2.0, 0.827, 6.2, 0.17, 0.2], "50 to 100": [9.6, 0.473, 17.2, 0.28, 1.2], "100 to 150": [12.5, 0.428, 19.8, 0.31, 2.5], "150 to 200": [10.1, 0.393, 14.3, 0.35, 4.6], "200 to 250": [8.7, 0.277, 8.3, 0.36, 6.5], "250 to 300": [6.9, 0.202, 4.6, 0.31, 9.6], "300 to 350": [6.5, 0.241, 4.9, 0.27, 12.7], "350 to 400": [6.7, 0.278, 5.5, 0.28, 16.6], "400 to 450": [7.2, 0.294, 5.7, 0.3, 17.2], "450 to 500": [7.0, 0.285, 5.0, 0.29, 11.2], "500 to 550": [6.8, 0.245, 3.8, 0.27, 6.3], "550 to 600": [6.2, 0.204, 2.6, 0.22, 5.0], "600 to 650": [5.2, 0.152, 1.5, 0.17, 3.3], "650 to 700": [3.6, 0.081, 0.5, 0.09, 2.4], "700 to 750": [0.9, 0.024, 0.0, 0.03, 0.5], "750 to 800": [0.2, 0.01, 0.0, 0.02, 0.2]}}, "dielectric_response": {"method": "Perturbation theory in r²SCAN+rVV10 by our DFT code, on a shifted 2×2×2 mesh, with the ions' part from the harmonic modes at Γ. One soft mode can dominate that part in a cell, so these are medians over every cell.", "known_error": "These weren't themselves checked against measurements. In 356 oxide cells both constants were a median 2% above those of a method in VASP, whose static constant erred by about 25% against measured oxides. That one was 1.6 to 1.8 times too high for five of nine films with much La or Zr, and only 0.4 to 0.6 of the four highest measured constants, those of Nb₂O₅, SrTa₂O₆, LaLuO₃ and a bismuth borate.", "electronic_dielectric_constant": 4.55, "static_dielectric_constant": 15.9, "mean_born_charges_e": {"In": 3.27, "O": -2.16, "Sn": 4.01}}, "notes_on_the_results": {"remarks": ["3 of the 6 melts showed Bragg peaks at first, and ended amorphous only when cooled again, faster."]}, "run_times": ["r²SCAN+rVV10 relaxation, perturbation theory with a field and Allen–Feldman sums in our DFT code, 6 runs (99 to 102 atoms): 634 to 797 s each on 16 vCPUs (AMD EPYC, Intel Xeon)."]}